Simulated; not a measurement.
{"formula": "RbLuCuTe3", "space_group": "Cmcm", "property": "electric field gradients and quadrupole couplings", "method": {"name": "r²SCAN+rVV10", "program": "dft", "known_error": "In our tests on 74 crystals, 83 quadrupole couplings of various elements lay typically 10% from the measured ones, and within 25% four times in five, though small ones can be far off."}, "notes": ["The gradients are for atoms at rest. Vzz is the tensor's principal value of largest size. A coupling is the size of eQVzz/h, for the isotope's tabulated quadrupole moment Q (Stone, IAEA, INDC(NDS)-0833, 2021). A site's number counts its element's sites in the structure's order.", "Spin–orbit coupling is left out, which can move the gradients at and beside Lu and Te. In our tests it moved some heavy elements' by next to nothing, and Bi's in Bi₂Se₃ by over half."], "caution": "Some of these results are doubtful; see the notes after them.", "structure": {"cell": {"a": 4.118, "b": 16.551, "c": 11.09}, "sites": [["Rb", "4c", 0, 0.2538, 0.25], ["Lu", "4a", 0, 0, 0], ["Cu", "4c", 0, 0.5329, 0.25], ["Te", "4c", 0, 0.9341, 0.25], ["Te", "8f", 0, 0.3754, 0.5603]], "relaxed_in": "r²SCAN+rVV10", "starting_structure": "a calculated one from the Open Quantum Materials Database"}, "values": {"sites": {"Rb": {"Vzz_1e21_V_per_m2": -1.82, "asymmetry": 0.87, "isotope": "87Rb", "quadrupole_coupling_size_MHz": 5.86, "highest_NQR_line_MHz": 3.28}, "Lu": {"Vzz_1e21_V_per_m2": -6.52, "asymmetry": 0.58, "isotope": "175Lu", "quadrupole_coupling_size_MHz": 550, "highest_NQR_line_MHz": 114}, "Cu": {"Vzz_1e21_V_per_m2": -1.68, "asymmetry": 0.57, "Vzz_axis": "along c", "isotope": "63Cu", "quadrupole_coupling_size_MHz": 8.95, "highest_NQR_line_MHz": 4.71}, "Te1": {"Vzz_1e21_V_per_m2": 20.6, "asymmetry": 0.62}, "Te2": {"Vzz_1e21_V_per_m2": -14.0, "asymmetry": 0.68}}}, "ground_state": {"method": "r²SCAN+rVV10", "program": "dft", "energy_above_hull_meV_per_atom": 30, "magnetic_order": "none"}, "notes_on_the_results": {"notes": ["At Cu, a coarser mesh of k-points changes the gradient by 5%.", "By Löwdin's projections, Cu's d orbitals hold 9.74 electrons, and dxy + dx²−y² − (dxz + dyz)/2 − dz² is −0.02, with z along the axis of Vzz. These counts move charge from anions to cations, so they compare only between sites with like neighbours, and to about 0.03 electron. A positive imbalance makes Vzz more positive, but uneven p orbitals, which aren't counted, often outweigh it.", "At Rb, Lu, Te1 and Te2, a coarser mesh of k-points may change the gradient by up to a quarter, or by 0.04 × 10²¹ V/m² where it is small.", "Where the asymmetry is near 1, Vzz's sign and axis say little.", "The remaining notes are on the crystal's structure and ground state.", "Spin–orbit coupling takes the ground state's density of states at the Fermi level from 0.48 to 0.37 per eV per atom."]}, "run_times": {"this_property": ["r²SCAN+rVV10 single point with electric field gradients, 2 runs (12 atoms): 31 s (270 k-points) and 46 s (480 k-points) on 16 vCPUs (Intel Xeon).", "r²SCAN+rVV10 single point (12 atoms, 270 k-points): 51 s on 16 vCPUs (Intel Xeon).", "Together these used 34 vCPU-minutes."]}}